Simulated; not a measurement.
{"material": "amorphous Al₀.₈P₀.₂O₁.₇ on Ge₇Sn", "family": "amorphous insulators on silicon, germanium and other cubic channels", "design": {"channel": "Ge7Sn", "host": "Al", "guest": "P", "share": 0.2, "nitrogen": 0}, "what": "one cell of amorphous Al₀.₈P₀.₂O₁.₇", "formula": "Al35O75P9", "method": "Quenched from the melt with the learned potential PET-MAD, which also gave the vibrations, and relaxed with its cell in r²SCAN (our DFT code). The gap with vibrations is from one snapshot, so its difference from the gap at rest is noisy. A gap is at Γ. It passes over one filled level for every 20 anions, and up to as many empty ones that are spread over fewer than ten atoms. Our DFT code is version 0.2.0, and VASP is version 6.6.1, in our patched build r10. PET-MAD gives forces in two ways, as the gradient of its energy and by a quicker direct prediction, which needn't agree with it. This cell was quenched with the gradient, and the glasses in the method's own check against measurements with the direct forces. The optical permittivity is from r²SCAN in VASP.", "check_against_measurements": {"summary": "This method failed its check, against internal photoemission from one group on 12 channels and photoemission from seven groups on silicon. Between channels, a change in the insulator's conduction edge over the channel's valence edge was 0.68 eV off (root mean square), where 0.5 was allowed and predicting no change gives 0.70. A change of insulator was 0.69 eV off for electrons, against 0.64, and 0.87 for holes, against 0.92. Without silica, both were about twice as far off as predicting no change. Against internal photoemission, the conduction edges of insulators other than silica lay 0.5 eV too low on silicon, on average, and 0.5 eV too high on germanium. Barriers for holes were 0.7 eV too high on average, and Al₂O₃'s and HfO₂'s on silicon 0.9 to 2.3 eV too high. Nine of the alloy channels weren't compared, SiGe among them. The channel's gap, which the barrier for electrons subtracts, is unchecked, as are the density, the permittivity and the bonds.", "properties": {}}, "caveats": ["By our own rule, a cell is partly crystallised if its cations' strongest Bragg peak is over half a perfect crystal's. Glassy ones have 0.15 to 0.4 of it, and some lie between.", "The hybrid's gaps of these glasses can miss those of real films by about 2 eV either way. Silica's is 9.9 eV against a measured 8.9 (Afanas'ev and Stesmans, 2000)."], "quench_ps": 13.8, "partly_crystallised": false, "density_g_cm3": 2.537, "optical_permittivity_zz": 2.375, "gap_ev": {"r2scan": 4.442, "hse06": 5.508, "dielectric_dependent_pbe0": 7.987, "dielectric_dependent_pbe0_with_vibrations": 7.708}, "cations": {"Al": {"anions_around": 4.314, "median_bond_angstrom": 1.792}, "P": {"anions_around": 4.0, "median_bond_angstrom": 1.528}}, "largest_force_left_ev_angstrom": 0.026, "structure_from_learned_potential": {"lattice_angstrom": [[11.622, 0.0, 0.0], [0.0, 11.622, 0.0], [0.0, 0.0, 11.622]], "sites_fractional": [["O", 0.4554, 0.5857, 0.4257], ["O", 0.5355, 0.3187, 0.9029], ["O", 0.8578, 0.6021, 0.413], ["O", 0.6949, 0.1137, 0.7347], ["Al", 0.2688, 0.0367, 0.919], ["Al", 0.8835, 0.6919, 0.5341], ["Al", 0.7579, 0.3659, 0.5779], ["Al", 0.8398, 0.0897, 0.7734], ["O", 0.3367, 0.2806, 0.4936], ["O", 0.5452, 0.1305, 0.5247], ["O", 0.6437, 0.4697, 0.0521], ["Al", 0.8626, 0.6805, 0.1045], ["P", 0.7503, 0.4789, 0.9778], ["O", 0.8883, 0.7057, 0.8458], ["Al", 0.5079, 0.4299, 0.9976], ["Al", 0.6782, 0.8959, 0.0684], ["Al", 0.5925, 0.2268, 0.7946], ["O", 0.348, 0.5006, 0.2646], ["O", 0.5792, 0.3718, 0.5361], ["Al", 0.5224, 0.9653, 0.846], ["O", 0.5014, 0.7967, 0.3812], ["Al", 0.3274, 0.3644, 0.1968], ["O", 0.9209, 0.3789, 0.5697], ["Al", 0.7162, 0.1599, 0.1392], ["O", 0.1049, 0.0353, 0.8861], ["O", 0.3252, 0.4176, 0.8351], ["Al", 0.289, 0.0385, 0.1919], ["O", 0.0747, 0.5983, 0.8335], ["O", 0.6642, 0.2012, 0.2955], ["O", 0.9724, 0.1476, 0.4145], ["O", 0.8483, 0.5368, 0.038], ["O", 0.5651, 0.8508, 0.1497], ["O", 0.3221, 0.1809, 0.9066], ["Al", 0.8587, 0.1165, 0.5099], ["O", 0.7199, 0.5198, 0.6294], ["O", 0.5442, 0.7104, 0.5704], ["O", 0.923, 0.7642, 0.2198], ["O", 0.7252, 0.449, 0.3392], ["O", 0.2126, 0.0175, 0.0653], ["Al", 0.0665, 0.0416, 0.0401], ["Al", 0.6283, 0.0991, 0.4007], ["Al", 0.6333, 0.0453, 0.617], ["O", 0.6519, 0.6441, 0.3935], ["P", 0.3276, 0.5607, 0.3787], ["O", 0.7913, 0.35, 0.9516], ["O", 0.1902, 0.3187, 0.2333], ["O", 0.6449, 0.9052, 0.9155], ["O", 0.7804, 0.7851, 0.0277], ["Al", 0.7834, 0.3101, 0.3113], ["O", 0.576, 0.925, 0.6868], ["Al", 0.0526, 0.0869, 0.302], ["Al", 0.7745, 0.8224, 0.876], ["P", 0.9163, 0.313, 0.9099], ["O", 0.731, 0.0312, 0.4924], ["O", 0.5285, 0.0371, 0.307], ["O", 0.8219, 0.263, 0.1649], ["O", 0.0068, 0.7729, 0.5051], ["O", 0.8966, 0.1861, 0.88], ["Al", 0.4996, 0.1695, 0.221], ["Al", 0.5938, 0.4448, 0.6698], ["O", 0.9972, 0.9175, 0.0879], ["P", 0.0128, 0.6964, 0.897], ["O", 0.1318, 0.3042, 0.4581], ["Al", 0.9885, 0.4627, 0.6779], ["O", 0.5396, 0.1105, 0.8862], ["O", 0.2056, 0.1009, 0.3105], ["O", 0.726, 0.5283, 0.8598], ["O", 0.7904, 0.2567, 0.4664], ["O", 0.7457, 0.0204, 0.1162], ["Al", 0.4727, 0.2633, 0.5525], ["O", 0.7638, 0.6226, 0.2158], ["O", 0.0036, 0.6814, 0.0252], ["O", 0.2706, 0.4949, 0.4729], ["Al", 0.2193, 0.3646, 0.5681], ["Al", 0.4902, 0.895, 0.2638], ["O", 0.942, 0.3473, 0.306], ["O", 0.8758, 0.9457, 0.8219], ["Al", 0.9775, 0.2876, 0.164], ["O", 0.4051, 0.3515, 0.072], ["O", 0.9174, 0.5986, 0.6562], ["O", 0.2771, 0.6791, 0.3578], ["O", 0.3097, 0.6254, 0.7859], ["O", 0.9096, 0.1088, 0.6458], ["Al", 0.0309, 0.9334, 0.7962], ["Al", 0.6474, 0.7934, 0.6453], ["O", 0.9967, 0.3249, 0.0133], ["P", 0.5376, 0.6889, 0.4431], ["Al", 0.1772, 0.6102, 0.7191], ["Al", 0.2496, 0.2481, 0.3635], ["Al", 0.7864, 0.6105, 0.7437], ["O", 0.4803, 0.5188, 0.7244], ["O", 0.3975, 0.2584, 0.2881], ["O", 0.1761, 0.7293, 0.6291], ["P", 0.3911, 0.5298, 0.8217], ["Al", 0.9848, 0.3057, 0.4459], ["O", 0.076, 0.8069, 0.8642], ["O", 0.3373, 0.9092, 0.2623], ["Al", 0.4603, 0.1993, 0.9928], ["O", 0.582, 0.2095, 0.0978], ["O", 0.9501, 0.3882, 0.8087], ["O", 0.7715, 0.782, 0.5659], ["O", 0.4528, 0.5565, 0.9348], ["O", 0.0271, 0.1413, 0.1568], ["Al", 0.3272, 0.2728, 0.7842], ["P", 0.0093, 0.8597, 0.2066], ["O", 0.3751, 0.9466, 0.8672], ["O", 0.1897, 0.8738, 0.4696], ["O", 0.9904, 0.9511, 0.3008], ["P", 0.112, 0.8242, 0.565], ["O", 0.1324, 0.8158, 0.2246], ["O", 0.2182, 0.2762, 0.6883], ["Al", 0.2346, 0.8201, 0.334], ["P", 0.7561, 0.5767, 0.335], ["O", 0.6866, 0.3281, 0.7174], ["O", 0.6975, 0.7339, 0.7722], ["O", 0.0772, 0.9184, 0.6513], ["O", 0.4031, 0.1049, 0.1204], ["O", 0.4616, 0.2481, 0.7049], ["O", 0.1341, 0.4837, 0.6456]]}, "structure_after_r2scan": {"lattice_angstrom": [[11.83, 0.125, 0.313], [0.125, 11.644, -0.064], [0.313, -0.064, 11.525]], "sites_fractional": [["O", 0.4459, 0.5999, 0.4478], ["O", 0.539, 0.3216, 0.905], ["O", 0.8528, 0.6021, 0.4098], ["O", 0.6969, 0.1172, 0.7356], ["Al", 0.277, 0.0364, 0.9189], ["Al", 0.8841, 0.6929, 0.5282], ["Al", 0.7812, 0.3702, 0.5948], ["Al", 0.8394, 0.0906, 0.7711], ["O", 0.3223, 0.2562, 0.5033], ["O", 0.5446, 0.1285, 0.5287], ["O", 0.6342, 0.4796, 0.0499], ["Al", 0.8606, 0.6865, 0.1036], ["P", 0.7445, 0.4847, 0.9776], ["O", 0.8882, 0.7111, 0.8399], ["Al", 0.5041, 0.4345, 0.999], ["Al", 0.6812, 0.9026, 0.0689], ["Al", 0.5866, 0.2288, 0.7912], ["O", 0.3805, 0.5, 0.2708], ["O", 0.5321, 0.3784, 0.5256], ["Al", 0.5296, 0.968, 0.8496], ["O", 0.5025, 0.7992, 0.384], ["Al", 0.3419, 0.3656, 0.2116], ["O", 0.9319, 0.3829, 0.5769], ["Al", 0.7149, 0.1628, 0.1463], ["O", 0.1133, 0.0302, 0.8854], ["O", 0.3277, 0.4176, 0.834], ["Al", 0.2903, 0.0324, 0.1897], ["O", 0.0659, 0.5952, 0.8168], ["O", 0.6756, 0.1991, 0.3041], ["O", 0.9701, 0.1509, 0.4086], ["O", 0.8367, 0.5432, 0.0374], ["O", 0.5673, 0.8534, 0.1474], ["O", 0.3227, 0.1817, 0.9154], ["Al", 0.8559, 0.1228, 0.506], ["O", 0.7147, 0.5148, 0.6203], ["O", 0.5448, 0.7226, 0.578], ["O", 0.929, 0.7639, 0.2176], ["O", 0.7277, 0.4538, 0.3282], ["O", 0.217, 0.0135, 0.0652], ["Al", 0.0743, 0.0371, 0.0395], ["Al", 0.6271, 0.0963, 0.4004], ["Al", 0.6365, 0.0512, 0.6185], ["O", 0.6446, 0.6378, 0.4009], ["P", 0.336, 0.5573, 0.384], ["O", 0.7868, 0.3542, 0.9546], ["O", 0.2068, 0.3271, 0.2484], ["O", 0.6519, 0.9117, 0.9157], ["O", 0.7846, 0.7924, 0.0268], ["Al", 0.7842, 0.3125, 0.3156], ["O", 0.5831, 0.9313, 0.6904], ["Al", 0.0551, 0.0861, 0.2985], ["Al", 0.7792, 0.8253, 0.8729], ["P", 0.9106, 0.3144, 0.9084], ["O", 0.7335, 0.0382, 0.4893], ["O", 0.5303, 0.0353, 0.3089], ["O", 0.8187, 0.2647, 0.1637], ["O", 0.0102, 0.7661, 0.506], ["O", 0.8923, 0.1893, 0.8751], ["Al", 0.4939, 0.1602, 0.2223], ["Al", 0.5823, 0.4423, 0.6453], ["O", 0.0087, 0.9126, 0.0855], ["P", 0.0071, 0.6957, 0.888], ["O", 0.1271, 0.2984, 0.4648], ["Al", 0.9932, 0.4731, 0.684], ["O", 0.5386, 0.1136, 0.8881], ["O", 0.2038, 0.0994, 0.3067], ["O", 0.7281, 0.5283, 0.8563], ["O", 0.7971, 0.2704, 0.4722], ["O", 0.747, 0.0235, 0.1183], ["Al", 0.4574, 0.2559, 0.5547], ["O", 0.7605, 0.6388, 0.2199], ["O", 0.9983, 0.6747, 0.0166], ["O", 0.2772, 0.4828, 0.4704], ["Al", 0.2111, 0.3486, 0.577], ["Al", 0.4895, 0.8939, 0.2658], ["O", 0.9427, 0.3454, 0.3017], ["O", 0.8812, 0.9493, 0.8202], ["Al", 0.9666, 0.2824, 0.1577], ["O", 0.4089, 0.3482, 0.0766], ["O", 0.9077, 0.5977, 0.6504], ["O", 0.2759, 0.6694, 0.3545], ["O", 0.3066, 0.6223, 0.7848], ["O", 0.9063, 0.1145, 0.6395], ["Al", 0.0359, 0.9331, 0.7973], ["Al", 0.6507, 0.7989, 0.6458], ["O", 0.9895, 0.3237, 0.0085], ["P", 0.5341, 0.6946, 0.4516], ["Al", 0.1832, 0.6059, 0.7119], ["Al", 0.2488, 0.2428, 0.3682], ["Al", 0.7747, 0.6073, 0.7349], ["O", 0.4889, 0.5237, 0.7324], ["O", 0.4027, 0.2538, 0.2985], ["O", 0.1786, 0.7232, 0.6209], ["P", 0.3899, 0.5301, 0.8234], ["Al", 0.9854, 0.3079, 0.443], ["O", 0.0755, 0.8022, 0.8585], ["O", 0.3389, 0.9042, 0.26], ["Al", 0.4618, 0.2039, 0.9979], ["O", 0.5821, 0.2061, 0.105], ["O", 0.9444, 0.3915, 0.8081], ["O", 0.7716, 0.785, 0.5581], ["O", 0.4383, 0.5574, 0.941], ["O", 0.0302, 0.1414, 0.1537], ["Al", 0.3216, 0.271, 0.792], ["P", 0.017, 0.8548, 0.2044], ["O", 0.3849, 0.9456, 0.8683], ["O", 0.1879, 0.8678, 0.4618], ["O", 0.9988, 0.9492, 0.2991], ["P", 0.1129, 0.818, 0.5608], ["O", 0.1369, 0.8058, 0.2194], ["O", 0.2105, 0.2729, 0.7058], ["Al", 0.2365, 0.8101, 0.3257], ["P", 0.7535, 0.581, 0.3345], ["O", 0.6728, 0.3265, 0.6988], ["O", 0.6996, 0.7377, 0.7708], ["O", 0.078, 0.9136, 0.649], ["O", 0.4039, 0.1012, 0.1216], ["O", 0.455, 0.2418, 0.7099], ["O", 0.1373, 0.4798, 0.6432]]}, "run_times": ["r²SCAN and HSE06 on the channel's crystal in our DFT code (8 atoms): 55 s on 16 vCPUs (Intel Xeon).", "melt and quench of the insulator on the channel with PET-MAD, 10 runs (255 atoms): 953 to 1,675 s each on 16 vCPUs (AMD EPYC).", "r²SCAN relaxation of the stack in our DFT code, 10 runs (255 atoms): 288 to 843 s each on 16 vCPUs (AMD EPYC, Intel Xeon).", "melt, quench and vibrations of the glass with PET-MAD, on its energy's gradient, 6 runs (119 atoms): 1,978 to 2,913 s each on 4 vCPUs (Intel Xeon).", "r²SCAN relaxation of the glass in our DFT code, 6 runs (119 atoms): 115 to 256 s each on 16 vCPUs (AMD EPYC).", "levels of the glass in our DFT code, once with HSE06 and twice with dielectric-dependent PBE0, 6 runs (119 atoms): 164 to 231 s each on 16 vCPUs (AMD EPYC)."]}